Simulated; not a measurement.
{"material": "amorphous SiO₂/largely crystalline HfO₂ with an oxide layer of 75% V and 25% Ge", "family": "dipole layers between amorphous silica and largely crystalline hafnia", "design": {"dopant": "Ge", "codopant": "V", "share": 75}, "added_cations_1e14_per_cm2": {"Ge": 1.81, "V": 5.44}, "method": "Learned potentials made this structure. NEP89 quenched the two films, and PET-MAD relaxed them, and then, with every mass set to 25 u, melted the middle of the stack at 5000 K, held it at 3200 K for 4.5 ps, cooled it to 1400 K in 9 ps and then to 100 K, and relaxed it. r²SCAN at 500 eV (PAW, Γ point, dipole correction) then relaxed it for up to 12 steps, towards 0.12 eV/Å. Atoms tagged 0 stayed where the potentials put them, and those tagged 2 moved as one body. The undoped stacks' and crystalline oxides' values were calculated beforehand in the DFT code, with the same PAW files. A threshold shift is the vacuum step of a blank, which is the same stack with a layer of HfO₂, less this stack's.", "check_against_measurements": "This method missed its check: for six elements, differences between mean shifts were 0.32 V off, where 0.25 was allowed and predicting no change gives 0.44. That supports a large change's direction, and not its size. The other quantities are unchecked. No measured shift was compared for Ge. No measured shift was compared for V.", "limits": "There is no silicon channel, gate metal or fixed charge, and the layer was put at the interface by hand. The potentials have no explicit long-range electrostatics. PET-MAD's energies favour large dipoles more than r²SCAN's do, so it probably exaggerates differences between layers. The slab's free faces can set its gap. The melt's height is fixed by an assumed volume for each oxide, which the added thickness mostly repeats.", "note": "This is one small glass. Its step scatters from glass to glass by 0.6 to 1.2 V, depending on the layer, so only the mean of many is a prediction. A state's shares are as the DFT code divides it among the atoms, and another division would give other shares.", "zero_of_the_shifts": "The blank only adds HfO₂ to HfO₂, which should shift nothing, yet its vacuum step lies 0.26 ± 0.05 V from that of the stack with no layer, for an unknown cause. So the zero of these shifts is unsure by about that much, and those from the blank were mostly more negative than the measured ones.", "threshold_shift_of_all_cells_V": {"mean": -0.283, "standard_error": 0.065, "cells": 126, "mean_from_the_stack_with_no_layer": -0.012}, "r2SCAN": {"vacuum_step_hafnia_less_silica_eV": -3.284, "slab_gap_eV": 0.665, "highest_filled_state_shares": {"O": 0.95, "Si": 0.04, "Hf": 0.0, "V": 0.0, "Ge": 0.01}, "lowest_empty_state_shares": {"O": 0.25, "Si": 0.0, "Hf": 0.02, "V": 0.73, "Ge": 0.01}, "threshold_shift_V": 1.64, "largest_force_left_eV_per_angstrom": 0.059, "dopants": {"Ge": {"effective_coordination_number": 3.88, "oxygen_bond_angstrom": 1.744, "share_of_its_oxygens_on_Si": 0.14, "share_of_its_oxygens_on_Hf": 0.29}, "V": {"effective_coordination_number": 3.86, "oxygen_bond_angstrom": 1.726, "share_of_its_oxygens_on_Si": 0.09, "share_of_its_oxygens_on_Hf": 0.59}}, "Si_O_Si_bridges": 47, "oxygens_on_one_Si": 3, "O_O_bonds": 0}, "structure_from_the_learned_potentials": {"cell_angstrom": [10.5, 10.5, 30.0], "elements": "O Si Si O O Si Si O O Si O O Si O O O O O Si O O O O O O O O O Si O O Si O O O Si Si O O O Si O O O Si O O Si O O Si Si Si O Si O O O O Si O O Si Si Si O Si Si O O O O O O Hf O Hf Hf O O O O Hf Hf O Hf O O O O O O Hf Hf O O Hf Hf O O Hf O O Hf Hf O O O O Hf Hf O O Hf O O Hf O O O O O Hf O O Hf O Hf O Hf O O O O Hf O O O Hf O O O O Hf V Ge Ge O V O O O O O O O V V O O O O O V O O O V O O O", "tags": "011101000001011010001111010101010000000011110111101000111001010111011001112211222121221112221211221122122221111211211122121212111222221211221121111111111111111111111111111", "positions_angstrom": [[0.079, 10.281, 7.802], [7.487, 3.179, 11.611], [6.759, 5.767, 10.731], [1.223, 3.575, 9.957], [1.404, 2.57, 7.598], [6.402, 3.323, 9.135], [5.028, 10.358, 7.166], [2.867, 2.865, 5.488], [10.083, 4.404, 7.821], [9.795, 4.608, 6.21], [2.537, 8.238, 8.57], [7.623, 2.803, 10.044], [1.362, 2.436, 5.976], [9.173, 8.309, 11.667], [4.66, 0.413, 11.172], [9.0, 10.304, 5.642], [7.65, 6.933, 10.105], [5.268, 10.115, 8.745], [1.043, 3.939, 8.398], [8.203, 4.44, 5.859], [8.584, 9.174, 9.192], [5.523, 6.341, 11.575], [0.854, 1.916, 11.932], [0.539, 9.185, 10.155], [4.459, 1.349, 6.862], [0.436, 0.586, 14.686], [0.972, 0.906, 5.586], [4.239, 8.336, 10.58], [0.024, 10.211, 6.164], [1.537, 4.427, 12.411], [4.045, 9.175, 6.633], [4.759, 2.028, 11.154], [6.815, 3.069, 7.642], [0.403, 8.743, 5.643], [2.076, 5.134, 8.003], [9.358, 0.05, 8.854], [3.682, 5.298, 8.225], [0.218, 3.483, 5.449], [10.279, 6.094, 5.76], [7.656, 1.917, 5.523], [4.062, 6.767, 11.032], [0.493, 6.937, 12.863], [7.524, 4.784, 11.771], [3.329, 2.698, 11.532], [0.621, 7.326, 6.383], [3.728, 5.708, 9.82], [6.03, 2.558, 12.093], [5.205, 9.628, 10.325], [6.684, 9.264, 10.913], [2.228, 7.192, 6.172], [0.328, 8.108, 11.606], [4.264, 2.882, 6.334], [7.805, 0.562, 6.388], [8.265, 0.832, 7.933], [9.836, 1.446, 11.675], [5.095, 2.51, 9.639], [6.251, 4.906, 9.437], [6.435, 10.212, 6.384], [4.238, 3.925, 7.591], [1.737, 5.93, 12.976], [4.31, 6.599, 7.471], [1.001, 6.949, 10.492], [3.308, 7.849, 7.181], [1.773, 3.173, 11.438], [1.075, 7.977, 9.22], [9.63, 0.978, 10.158], [7.058, 3.302, 6.071], [8.046, 8.446, 10.521], [3.075, 6.584, 12.302], [5.545, 3.432, 5.454], [0.199, 7.421, 7.968], [8.867, 2.645, 12.214], [9.648, 7.326, 20.951], [1.008, 8.593, 15.497], [4.192, 3.738, 23.025], [0.31, 3.74, 24.499], [5.59, 8.823, 20.422], [4.505, 7.208, 17.548], [5.608, 5.492, 22.542], [3.078, 5.487, 22.737], [2.752, 0.236, 24.548], [3.058, 10.181, 14.321], [6.856, 1.987, 24.125], [0.372, 5.573, 20.458], [8.329, 5.488, 22.737], [6.857, 8.986, 24.125], [9.335, 10.446, 17.076], [1.986, 10.387, 20.535], [1.966, 5.684, 14.615], [8.001, 7.236, 24.549], [5.561, 3.74, 24.497], [5.605, 1.99, 22.54], [3.115, 3.731, 18.823], [1.607, 8.985, 24.127], [2.018, 4.327, 17.241], [7.559, 1.746, 19.838], [1.607, 5.486, 24.128], [4.193, 7.238, 23.026], [1.549, 7.091, 20.064], [8.546, 3.422, 17.275], [1.606, 1.987, 24.125], [0.311, 0.24, 24.498], [0.081, 6.394, 16.652], [9.444, 3.738, 23.025], [9.443, 7.239, 23.025], [0.31, 7.242, 24.501], [0.356, 1.991, 22.542], [4.067, 9.033, 18.923], [9.876, 0.16, 20.733], [8.156, 7.352, 19.343], [5.498, 5.684, 20.403], [3.079, 8.986, 22.737], [1.594, 3.932, 20.13], [8.583, 3.539, 19.329], [8.002, 0.236, 24.548], [8.156, 7.369, 17.038], [8.716, 0.252, 18.924], [4.367, 3.73, 20.847], [2.751, 7.234, 24.55], [3.078, 1.989, 22.736], [6.994, 7.085, 20.965], [8.328, 8.988, 22.737], [9.873, 8.561, 16.634], [2.753, 3.737, 24.551], [4.175, 5.442, 18.792], [9.442, 0.238, 23.024], [4.897, 0.309, 20.748], [5.686, 2.166, 20.398], [9.759, 8.654, 18.801], [4.192, 0.238, 23.024], [5.56, 0.242, 24.498], [0.358, 5.492, 22.543], [8.329, 1.989, 22.735], [5.56, 7.241, 24.501], [0.61, 8.804, 20.38], [0.357, 8.991, 22.541], [7.387, 9.349, 19.605], [6.799, 4.148, 19.99], [6.857, 5.486, 24.127], [5.607, 8.991, 22.542], [4.345, 7.284, 20.978], [5.692, 6.072, 16.368], [8.003, 3.736, 24.55], [0.798, 1.874, 20.408], [7.768, 3.279, 15.817], [1.421, 9.61, 14.166], [4.1, 10.105, 15.684], [7.088, 7.342, 14.486], [7.244, 6.439, 15.749], [5.327, 0.827, 15.384], [7.918, 4.817, 15.096], [2.406, 1.734, 19.088], [1.12, 9.315, 12.515], [2.597, 6.925, 17.057], [4.84, 2.482, 18.506], [1.592, 9.578, 18.191], [1.597, 5.793, 16.322], [2.834, 10.36, 18.869], [9.993, 1.987, 18.948], [3.753, 0.536, 17.225], [6.728, 0.755, 17.641], [6.063, 7.19, 18.847], [6.103, 3.084, 16.243], [5.482, 1.563, 17.009], [4.702, 8.586, 16.135], [9.266, 0.316, 12.757], [9.253, 5.521, 19.17], [9.264, 0.38, 14.481], [8.326, 1.872, 14.967], [8.901, 9.306, 14.884], [9.745, 3.651, 20.958]]}, "structure_after_r2SCAN": {"cell_angstrom": [10.5, 10.5, 30.0], "elements": "O Si Si O O Si Si O O Si O O Si O O O O O Si O O O O O O O O O Si O O Si O O O Si Si O O O Si O O O Si O O Si O O Si Si Si O Si O O O O Si O O Si Si Si O Si Si O O O O O O Hf O Hf Hf O O O O Hf Hf O Hf O O O O O O Hf Hf O O Hf Hf O O Hf O O Hf Hf O O O O Hf Hf O O Hf O O Hf O O O O O Hf O O Hf O Hf O Hf O O O O Hf O O O Hf O O O O Hf V Ge Ge O V O O O O O O O V V O O O O O V O O O V O O O", "tags": "011101000001011010001111010101010000000011110111101000111001010111011001112211222121221112221211221122122221111211211122121212111222221211221121111111111111111111111111111", "positions_angstrom": [[0.079, 10.281, 7.802], [7.438, 3.092, 11.626], [6.85, 5.72, 10.761], [1.185, 3.554, 9.947], [1.404, 2.57, 7.598], [6.409, 3.303, 9.135], [5.028, 10.358, 7.166], [2.867, 2.865, 5.488], [10.083, 4.404, 7.821], [9.795, 4.608, 6.21], [2.537, 8.238, 8.57], [7.593, 2.723, 10.065], [1.362, 2.436, 5.976], [9.27, 8.326, 11.704], [4.698, 0.377, 11.164], [9.0, 10.304, 5.642], [7.764, 6.896, 10.196], [5.268, 10.115, 8.745], [1.043, 3.939, 8.398], [8.203, 4.44, 5.859], [8.626, 9.152, 9.211], [5.598, 6.3, 11.581], [0.814, 1.951, 11.956], [0.578, 9.154, 10.159], [4.459, 1.349, 6.862], [1.048, 0.36, 14.546], [0.972, 0.906, 5.586], [4.33, 8.297, 10.536], [0.024, 10.211, 6.164], [1.573, 4.42, 12.338], [4.045, 9.175, 6.633], [4.738, 1.992, 11.12], [6.815, 3.069, 7.642], [0.403, 8.743, 5.643], [2.076, 5.134, 8.003], [9.358, 0.05, 8.854], [3.682, 5.298, 8.225], [0.218, 3.483, 5.449], [10.279, 6.094, 5.76], [7.656, 1.917, 5.523], [4.161, 6.743, 10.994], [0.589, 6.903, 12.9], [7.575, 4.695, 11.794], [3.293, 2.618, 11.496], [0.621, 7.326, 6.383], [3.783, 5.667, 9.822], [5.957, 2.552, 12.098], [5.268, 9.611, 10.305], [6.742, 9.245, 10.92], [2.228, 7.192, 6.172], [0.42, 8.072, 11.584], [4.264, 2.882, 6.334], [7.805, 0.562, 6.388], [8.265, 0.832, 7.933], [9.833, 1.39, 11.716], [5.081, 2.512, 9.624], [6.333, 4.888, 9.458], [6.435, 10.212, 6.384], [4.238, 3.925, 7.591], [1.838, 5.897, 12.893], [4.31, 6.599, 7.471], [1.017, 6.9, 10.479], [3.308, 7.849, 7.181], [1.762, 3.141, 11.395], [1.085, 7.951, 9.212], [9.615, 0.932, 10.203], [7.058, 3.302, 6.071], [8.122, 8.432, 10.557], [3.155, 6.596, 12.256], [5.545, 3.432, 5.454], [0.199, 7.421, 7.968], [8.73, 2.435, 12.302], [10.377, 7.115, 20.679], [1.755, 8.378, 15.348], [4.932, 3.487, 22.754], [1.05, 3.49, 24.229], [6.305, 8.572, 20.15], [5.226, 6.962, 17.276], [6.348, 5.242, 22.272], [3.818, 5.237, 22.466], [3.492, -0.014, 24.277], [3.657, 9.968, 14.068], [7.596, 1.736, 23.855], [1.079, 5.344, 20.185], [9.069, 5.238, 22.467], [7.597, 8.736, 23.855], [9.977, 10.218, 16.736], [2.779, 10.096, 20.323], [2.258, 5.516, 14.479], [8.741, 6.986, 24.278], [6.301, 3.49, 24.227], [6.345, 1.74, 22.269], [3.835, 3.468, 18.577], [2.347, 8.735, 23.856], [2.704, 4.064, 17.023], [8.263, 1.478, 19.59], [2.347, 5.236, 23.857], [4.933, 6.987, 22.756], [2.252, 6.852, 19.777], [9.036, 3.44, 17.095], [2.346, 1.736, 23.855], [1.051, -0.01, 24.228], [0.77, 6.208, 16.721], [10.184, 3.487, 22.755], [10.183, 6.989, 22.755], [1.05, 6.992, 24.231], [1.096, 1.741, 22.271], [4.797, 8.779, 18.659], [10.613, -0.064, 20.429], [8.859, 7.113, 19.062], [6.212, 5.428, 20.128], [3.819, 8.736, 22.467], [2.31, 3.714, 19.873], [9.245, 3.295, 19.09], [8.742, -0.014, 24.277], [8.819, 7.1, 16.748], [9.394, 0.015, 18.618], [5.054, 3.473, 20.581], [3.491, 6.984, 24.279], [3.818, 1.739, 22.466], [7.719, 6.839, 20.694], [9.068, 8.738, 22.467], [10.568, 8.255, 16.386], [3.493, 3.486, 24.28], [4.904, 5.17, 18.522], [10.182, -0.012, 22.754], [5.596, 0.051, 20.495], [6.388, 1.912, 20.129], [10.432, 8.462, 18.524], [4.932, -0.012, 22.754], [6.3, -0.009, 24.227], [1.098, 5.242, 22.272], [9.069, 1.738, 22.465], [6.3, 6.99, 24.23], [1.327, 8.575, 20.084], [1.097, 8.74, 22.271], [8.082, 9.108, 19.322], [7.493, 3.852, 19.846], [7.597, 5.236, 23.856], [6.347, 8.74, 22.272], [5.069, 7.024, 20.712], [6.384, 5.819, 16.099], [8.743, 3.486, 24.279], [1.444, 1.684, 20.117], [8.348, 3.148, 15.6], [2.006, 9.402, 13.969], [4.715, 9.845, 15.419], [7.661, 7.181, 14.211], [7.9, 6.221, 15.42], [6.01, 0.507, 15.133], [8.56, 4.623, 14.746], [3.056, 1.481, 18.849], [1.468, 9.167, 12.381], [3.337, 6.645, 16.786], [5.526, 2.191, 18.265], [2.29, 9.323, 18.015], [2.216, 5.551, 16.195], [3.551, 10.11, 18.672], [10.653, 1.771, 18.628], [4.413, 0.289, 16.964], [7.427, 0.541, 17.373], [6.783, 6.922, 18.589], [6.669, 2.844, 15.952], [6.152, 1.298, 16.715], [5.359, 8.341, 15.869], [9.573, 0.227, 12.864], [9.92, 5.274, 18.987], [9.875, 0.112, 14.556], [9.041, 1.734, 14.997], [9.647, 8.945, 14.683], [10.489, 3.37, 20.686]]}, "run_times": ["melt and quench of 2 cells with the learned potential PET-MAD, 64 runs (171 atoms): 2,425 to 5,981 s each on 4 vCPUs (AMD EPYC, Intel Xeon).", "r²SCAN relaxation, 128 runs (171 atoms): 120 to 1,253 s each on 16 vCPUs (AMD EPYC, Intel Xeon).", "HSE06 single point, 4 runs (171 atoms): 640 to 1,909 s each on 16 vCPUs (AMD EPYC, Intel Xeon)."]}